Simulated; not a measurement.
{"material": "WSi₂ on InP(001)", "family": "semiconductors under one contact", "design": {"semiconductor": "InP", "face": "(001)", "contact": "WSi2"}, "name": "WSi₂ on InP(001)", "semiconductor": "InP", "semiconductor_face": "(001)", "contact": "WSi2", "contact_structure": "MoSi₂ type", "contact_space_group": "I4/mmm", "spin": "none, so any magnetic order is left out", "terminating_element": null, "segregated_element": null, "method": "Periodic cells of alternating semiconductor and contact, each with two interfaces and its own orientation of the contact, which takes the strain. The learned potential PET-MAD chose each cell's endings and arrangement. Our DFT code then relaxed all but the semiconductor's middle in r²SCAN (PAW, 480 eV). A barrier joins r²SCAN's Fermi level to the bulk's HSE06 band edges through the electrostatic potential in that middle, with spin–orbit coupling in the valence edge. It and the interface energy are means of the cell's two interfaces. The interface energy is against the bulk semiconductor and the strained contact, whose strain energy is the learned potential's, at the chemical potentials given, which are in the middle of any range that is left free, and against the pure element for any added atoms. That with no reservoir has each cell at the potentials that favour it least, of those that the two crystals allow. A relaxation has settled once its forces are under 0.12 eV/Å and the next step promises under 0.03 eV, or once they are under 0.35 eV/Å and two steps have gained under 0.03 eV.", "check_against_measurements": {"summary": "The calculated electron barriers were compared with 84 published values, for cleanly laid metals and a few silicides on 16 semiconductors, and their difference between two semiconductors under one contact was 0.42 eV off (root mean square), or 0.38 eV without two partly finished cases. Diamond, SiC, GaN and ZnO were then set aside, as their barriers had been 0.6 to 1.2 eV off in separate checks of changing the contact, and on the other eleven it was 0.30 eV off, against 0.58 eV for predicting none, with barriers that were 0.16 eV too low on average, and nearly 0.4 eV on ZnS, ZnTe and CdTe. The difference between two contacts on one III–V crystal was worse than predicting none, and so was that between two nitrides or other such compounds on Si or Ge. On Ge, counting a later comparison, six of the seven contacts that were calculated under 0.35 eV measure 0.49 to 0.60. The ordered alloys, InAs, GaSb, AlSb, AlP, BP, BAs, BeTe, CdSe, the polar faces of CdS, compound contacts on any of these but Si and Ge, hole barriers, interface energies and the effect of changing the face are unchecked.", "properties": {"electron barrier": {"bar": "missed, with an error in a change of 0.42 eV, against a bar of 0.40 and 1.50 for predicting no change, once two partly finished cases are counted", "least_change_taken_as_resolved": "0.45 eV"}}, "failed": {"a barrier's change between two contacts on one III–V crystal": "an error in a change of 0.22 eV, against a bar of 0.40 and 0.17 for predicting no change", "a barrier's change between two nitrides or other such compounds on Si or Ge": "an error in a change of 0.36 eV, against a bar of 0.40 and 0.26 for predicting no change"}}, "notes": ["every interface is clean and at 0 K; the search lets the outer 3 to 4 Å of each crystal mix, which for a reactive metal can take up most or all of the contact, as that may be only 11 Å thick", "the search is short and can miss the lowest arrangement, and the barriers have no image lowering or band bending", "the k-mesh is shifted to leave out the zone's centre, so states at a band's very edge aren't sampled; a negative barrier means that the Fermi level lies in the band, and its size is rough", "VASP supplied the band edges' small steps from the k-mesh to the true extrema, and the spin–orbit shift"], "caution": "Some of these results are doubtful; see the notes after them.", "electron_barrier_eV": 0.38, "hole_barrier_eV": 0.96, "hse06_band_gap_eV": 1.34, "interface_energy_J_per_m2": 1.66, "interface_energy_with_no_reservoir_J_per_m2": 1.96, "values_are": "means over the cells", "cells_without_a_result": 0, "barrier_standard_error_eV": 0.08, "barrier_standard_error_is": "from the 0.14 eV by which such a contact's cells usually scatter", "chemical_potentials_against_the_elements_eV": {"In": -0.38, "P": -0.38, "W": -0.47, "Si": -0.23}, "cells": [{"contact_face": "(101)", "contact_strains_percent": [-1.1, -2.5], "area_angstrom2": 104.6, "formula": "In48P54Si67W40", "electron_barrier_eV": 0.29, "hole_barrier_eV": 1.04, "interface_energy_J_per_m2": 1.61, "rough_electron_barriers_at_the_semiconductors_upper_and_lower_faces_from_the_field_in_its_middle_eV": [0.37, 0.21], "k_mesh": [4, 2, 1], "largest_force_eV_per_angstrom": 0.063, "relaxation_settled": true, "thickest_mixed_layer_angstrom": 0.0, "contact_atoms": 107, "contact_atoms_over_3.6_angstrom_from_the_semiconductors": 61, "structure_from_the_learned_potential": {"lattice_angstrom": [[8.349, 0.0, 0.0], [0.0, 12.523, 0.0], [1.975, 3.381, 38.077]], "species": ["W", "W", "W", "W", "W", "W", "W", "W", "Si", "Si", "Si", "Si", "Si", "Si", "Si", "Si", "Si", "Si", "Si", "Si", "Si", "Si", "Si", "Si", "W", "W", "W", "W", "W", "W", "W", "W", "Si", "Si", "P", "P", "P", "P", "P", "P", "In", "In", "In", "In", "In", "In", "P", "P", "P", "P", "P", "P", "In", "In", "In", "In", "In", "In", "P", "P", "P", "P", "P", "P", "In", "In", "In", "In", "In", "In", "P", "P", "P", "P", "P", "P", "In", "In", "In", "In", "In", "In", "P", "P", "P", "P", "P", "P", "In", "In", "In", "In", "In", "In", "P", "P", "P", "P", "P", "P", "In", "In", "In", "In", "In", "In", "P", "P", "P", "P", "P", "P", "In", "In", "In", "In", "In", "In", "P", "P", "P", "P", "P", "P", "In", "In", "In", "In", "In", "In", "P", "P", "P", "P", "P", "P", "Si", "W", "W", "W", "W", "W", "W", "W", "W", "Si", "Si", "Si", "Si", "Si", "Si", "Si", "Si", "Si", "Si", "Si", "Si", "Si", "Si", "Si", "Si", "W", "W", "W", "W", "W", "W", "W", "W", "Si", "Si", "Si", "Si", "Si", "Si", "Si", "Si", "Si", "Si", "Si", "Si", "Si", "Si", "Si", "Si", "W", "W", "W", "W", "W", "W", "W", "W", "Si", "Si", "Si", "Si", "Si", "Si", "Si", "Si", "Si", "Si", "Si", "Si", "Si", "Si", "Si", "Si"], "cartesian_positions_angstrom": [[2.859, 12.264, -16.106], [7.034, 4.44, -16.106], [7.034, 10.7, -16.105], [2.859, 6.005, -16.104], [2.86, 9.133, -16.096], [7.035, 7.571, -16.096], [2.86, 2.875, -16.096], [7.034, 1.306, -16.095], [5.246, 12.266, -15.098], [1.071, 4.437, -15.099], [1.075, 7.572, -15.089], [5.25, 9.131, -15.088], [5.249, 2.877, -15.078], [1.075, 1.302, -15.079], [1.076, 10.702, -15.05], [5.25, 6.001, -15.049], [3.452, 1.305, -14.092], [7.626, 2.876, -14.091], [3.458, 10.702, -14.088], [7.616, 12.268, -14.087], [7.632, 6.002, -14.087], [3.441, 4.437, -14.086], [7.622, 9.133, -14.077], [3.447, 7.572, -14.078], [5.774, 10.702, -13.153], [1.599, 5.998, -13.153], [1.644, 12.285, -13.147], [5.817, 4.418, -13.144], [1.608, 2.859, -13.14], [5.783, 1.317, -13.139], [1.642, 9.131, -13.129], [5.819, 7.571, -13.13], [8.24, 10.71, -12.189], [4.065, 5.998, -12.19], [4.115, 12.272, -12.181], [8.29, 4.43, -12.179], [4.128, 2.906, -12.149], [8.319, 7.583, -12.141], [8.303, 1.27, -12.148], [4.143, 9.119, -12.136], [2.124, 10.319, -10.474], [6.306, 6.361, -10.477], [2.104, 2.208, -10.381], [6.274, 1.956, -10.38], [6.298, 10.474, -10.317], [2.121, 6.218, -10.316], [2.116, 12.506, -9.006], [6.289, 4.181, -9.003], [6.245, 8.378, -8.848], [2.069, 8.31, -8.841], [2.082, 4.194, -8.776], [6.256, 12.497, -8.774], [4.126, 12.524, -7.381], [4.238, 4.175, -7.409], [4.157, 8.348, -7.367], [0.066, 12.522, -7.409], [-0.049, 4.172, -7.382], [-0.02, 8.347, -7.366], [4.176, 2.092, -5.917], [4.184, 6.25, -5.911], [4.166, 10.44, -5.904], [0.002, 2.08, -5.917], [-0.009, 6.253, -5.904], [0.01, 10.445, -5.912], [6.262, 10.436, -4.428], [6.262, 2.087, -4.428], [6.262, 6.262, -4.428], [2.087, 10.436, -4.428], [2.087, 2.087, -4.428], [2.087, 6.262, -4.428], [6.262, 0.0, -2.952], [6.262, 4.174, -2.952], [6.262, 8.349, -2.952], [2.087, 0.0, -2.952], [2.087, 4.174, -2.952], [2.087, 8.349, -2.952], [0.0, 8.349, -1.476], [0.0, 12.524, -1.476], [0.0, 4.174, -1.476], [4.174, 8.349, -1.476], [4.174, 12.524, -1.476], [4.174, 4.174, -1.476], [0.0, 10.436, 0.0], [0.0, 2.087, 0.0], [0.0, 6.262, 0.0], [4.174, 10.436, 0.0], [4.174, 2.087, 0.0], [4.174, 6.262, 0.0], [2.087, 6.262, 1.476], [2.087, 10.436, 1.476], [2.087, 2.087, 1.476], [6.262, 6.262, 1.476], [6.262, 10.436, 1.476], [6.262, 2.087, 1.476], [2.087, 8.349, 2.952], [2.087, 0.0, 2.952], [2.087, 4.174, 2.952], [6.262, 8.349, 2.952], [6.262, 0.0, 2.952], [6.262, 4.174, 2.952], [4.174, 4.174, 4.428], [4.174, 8.349, 4.428], [4.174, 12.524, 4.428], [0.0, 4.174, 4.428], [0.0, 8.349, 4.428], [0.0, 0.0, 4.428], [4.197, 6.261, 5.901], [4.186, 10.429, 5.916], [4.185, 2.093, 5.916], [0.017, 6.261, 5.909], [-0.025, 10.436, 5.902], [-0.024, 2.086, 5.9], [6.265, 2.128, 7.424], [6.275, 6.263, 7.394], [6.264, 10.396, 7.426], [2.069, 2.113, 7.346], [2.117, 6.259, 7.377], [2.069, 10.409, 7.347], [2.032, 12.522, 8.792], [2.038, 8.35, 8.862], [2.043, 4.169, 8.864], [6.139, 12.524, 8.874], [6.331, 4.208, 8.921], [6.326, 8.315, 8.924], [8.288, 12.52, 10.271], [4.14, 4.173, 10.316], [4.13, 8.348, 10.318], [3.98, 0.018, 10.44], [0.066, 4.476, 10.552], [0.063, 8.041, 10.554], [2.584, 6.257, 11.979], [1.767, 10.838, 12.092], [1.764, 1.67, 12.094], [6.04, 6.255, 12.108], [6.046, 3.075, 12.21], [6.047, 9.436, 12.214], [6.08, 12.515, 12.253], [0.073, 6.255, 12.976], [4.272, 1.587, 13.003], [4.273, 10.924, 13.002], [0.134, 12.516, 13.06], [4.372, 4.714, 13.071], [4.372, 7.799, 13.071], [0.038, 3.058, 13.093], [0.039, 9.452, 13.095], [2.464, 3.195, 13.9], [2.464, 9.318, 13.904], [2.465, 12.516, 13.965], [6.668, 4.723, 14.012], [6.667, 7.789, 14.013], [6.656, 1.565, 14.061], [6.656, 10.947, 14.062], [2.41, 6.256, 14.16], [0.658, 4.66, 14.935], [0.659, 7.85, 14.934], [4.83, 12.518, 14.943], [4.838, 9.387, 15.005], [4.838, 3.126, 15.006], [0.69, 1.564, 15.019], [0.69, 10.948, 15.02], [4.863, 6.256, 15.032], [3.06, 1.563, 15.992], [3.06, 10.948, 15.992], [3.06, 4.69, 16.01], [3.061, 7.821, 16.01], [7.247, 6.256, 16.023], [7.234, 12.517, 16.029], [7.229, 3.122, 16.039], [7.229, 9.389, 16.039], [1.275, 9.379, 16.995], [5.444, 10.957, 17.004], [1.279, 12.516, 16.999], [5.444, 1.552, 17.003], [1.275, 3.13, 16.995], [5.452, 4.686, 17.01], [1.27, 6.255, 16.991], [5.452, 7.823, 17.01], [3.645, 9.393, 17.992], [7.822, 10.949, 18.002], [3.643, 12.518, 17.982], [7.823, 1.561, 18.002], [3.645, 3.118, 17.992], [7.824, 4.69, 17.998], [3.645, 6.255, 17.995], [7.824, 7.822, 17.998], [6.032, 9.387, 19.001], [1.862, 10.952, 18.995], [6.033, 12.516, 18.999], [1.861, 1.558, 18.994], [6.032, 3.123, 19.0], [1.861, 4.689, 18.995], [6.034, 6.255, 19.0], [1.862, 7.82, 18.992], [0.076, 9.386, 20.001], [4.249, 10.954, 19.997], [0.076, 12.513, 19.999], [4.249, 1.554, 19.998], [0.075, 3.124, 19.998], [4.249, 4.687, 19.998], [0.076, 6.255, 19.998], [4.249, 7.82, 19.996], [2.446, 9.388, 20.988], [6.622, 10.947, 20.996], [2.447, 12.521, 20.994], [6.62, 1.556, 20.99], [2.448, 3.12, 20.992], [6.62, 4.691, 20.991], [2.446, 6.252, 20.989], [6.623, 7.824, 20.994]]}, "structure_relaxed_in_r2scan": {"lattice_angstrom": [[8.349, 0.0, 0.0], [0.0, 12.523, 0.0], [1.981, 3.38, 38.096]], "species": ["W", "W", "W", "W", "W", "W", "W", "W", "Si", "Si", "Si", "Si", "Si", "Si", "Si", "Si", "Si", "Si", "Si", "Si", "Si", "Si", "Si", "Si", "W", "W", "W", "W", "W", "W", "W", "W", "Si", "Si", "P", "P", "P", "P", "P", "P", "In", "In", "In", "In", "In", "In", "P", "P", "P", "P", "P", "P", "In", "In", "In", "In", "In", "In", "P", "P", "P", "P", "P", "P", "In", "In", "In", "In", "In", "In", "P", "P", "P", "P", "P", "P", "In", "In", "In", "In", "In", "In", "P", "P", "P", "P", "P", "P", "In", "In", "In", "In", "In", "In", "P", "P", "P", "P", "P", "P", "In", "In", "In", "In", "In", "In", "P", "P", "P", "P", "P", "P", "In", "In", "In", "In", "In", "In", "P", "P", "P", "P", "P", "P", "In", "In", "In", "In", "In", "In", "P", "P", "P", "P", "P", "P", "Si", "W", "W", "W", "W", "W", "W", "W", "W", "Si", "Si", "Si", "Si", "Si", "Si", "Si", "Si", "Si", "Si", "Si", "Si", "Si", "Si", "Si", "Si", "W", "W", "W", "W", "W", "W", "W", "W", "Si", "Si", "Si", "Si", "Si", "Si", "Si", "Si", "Si", "Si", "Si", "Si", "Si", "Si", "Si", "Si", "W", "W", "W", "W", "W", "W", "W", "W", "Si", "Si", "Si", "Si", "Si", "Si", "Si", "Si", "Si", "Si", "Si", "Si", "Si", "Si", "Si", "Si"], "cartesian_positions_angstrom": [[2.847, 12.27, -16.107], [7.022, 4.437, -16.107], [7.024, 10.702, -16.097], [2.849, 6.006, -16.097], [2.848, 9.135, -16.106], [7.024, 7.572, -16.106], [2.846, 2.875, -16.1], [7.021, 1.309, -16.097], [5.238, 12.265, -15.103], [1.063, 4.443, -15.102], [1.065, 7.568, -15.102], [5.24, 9.14, -15.102], [5.236, 2.871, -15.096], [1.062, 1.313, -15.095], [1.064, 10.698, -15.073], [5.238, 6.009, -15.074], [3.457, 1.317, -14.085], [7.631, 2.867, -14.082], [3.458, 10.698, -14.087], [7.62, 12.275, -14.058], [7.633, 6.01, -14.084], [3.446, 4.433, -14.061], [7.632, 9.137, -14.062], [3.457, 7.571, -14.065], [5.787, 10.7, -13.151], [1.613, 6.007, -13.15], [1.678, 12.28, -13.186], [5.852, 4.428, -13.187], [1.614, 2.859, -13.141], [5.787, 1.325, -13.141], [1.663, 9.13, -13.165], [5.837, 7.577, -13.166], [8.273, 10.717, -12.165], [4.097, 5.991, -12.167], [4.104, 12.274, -12.209], [8.281, 4.433, -12.207], [4.177, 2.946, -12.114], [8.324, 7.606, -12.15], [8.353, 1.238, -12.113], [4.147, 9.101, -12.151], [2.002, 10.382, -10.431], [6.18, 6.317, -10.433], [2.066, 2.218, -10.385], [6.24, 1.958, -10.384], [6.337, 10.477, -10.309], [2.161, 6.224, -10.308], [2.118, 12.542, -8.976], [6.292, 4.157, -8.976], [6.263, 8.364, -8.866], [2.088, 8.336, -8.864], [2.085, 4.194, -8.782], [6.259, 12.506, -8.781], [4.137, 12.524, -7.374], [4.241, 4.172, -7.401], [4.181, 8.358, -7.38], [0.066, 12.528, -7.401], [-0.037, 4.175, -7.374], [0.005, 8.341, -7.379], [4.174, 2.093, -5.907], [4.184, 6.259, -5.912], [4.165, 10.44, -5.9], [0.0, 2.083, -5.907], [-0.01, 6.259, -5.899], [0.009, 10.44, -5.912], [6.262, 10.436, -4.428], [6.262, 2.087, -4.428], [6.262, 6.262, -4.428], [2.087, 10.436, -4.428], [2.087, 2.087, -4.428], [2.087, 6.262, -4.428], [6.262, 0.0, -2.952], [6.262, 4.174, -2.952], [6.262, 8.349, -2.952], [2.087, 0.0, -2.952], [2.087, 4.174, -2.952], [2.087, 8.349, -2.952], [0.0, 8.349, -1.476], [0.0, 12.524, -1.476], [0.0, 4.174, -1.476], [4.174, 8.349, -1.476], [4.174, 12.524, -1.476], [4.174, 4.174, -1.476], [0.0, 10.436, 0.0], [0.0, 2.087, 0.0], [0.0, 6.262, 0.0], [4.174, 10.436, 0.0], [4.174, 2.087, 0.0], [4.174, 6.262, 0.0], [2.087, 6.262, 1.476], [2.087, 10.436, 1.476], [2.087, 2.087, 1.476], [6.262, 6.262, 1.476], [6.262, 10.436, 1.476], [6.262, 2.087, 1.476], [2.087, 8.349, 2.952], [2.087, 0.0, 2.952], [2.087, 4.174, 2.952], [6.262, 8.349, 2.952], [6.262, 0.0, 2.952], [6.262, 4.174, 2.952], [4.174, 4.174, 4.428], [4.174, 8.349, 4.428], [4.174, 12.524, 4.428], [0.0, 4.174, 4.428], [0.0, 8.349, 4.428], [0.0, 0.0, 4.428], [4.203, 6.261, 5.904], [4.177, 10.424, 5.916], [4.177, 2.098, 5.916], [0.035, 6.261, 5.895], [-0.005, 10.438, 5.9], [-0.005, 2.085, 5.9], [6.273, 2.132, 7.397], [6.298, 6.261, 7.374], [6.273, 10.389, 7.398], [2.076, 2.112, 7.377], [2.122, 6.26, 7.385], [2.076, 10.407, 7.378], [2.018, 12.521, 8.836], [2.068, 8.341, 8.894], [2.068, 4.178, 8.894], [6.119, 12.523, 8.823], [6.406, 4.208, 8.89], [6.406, 8.313, 8.89], [8.239, 12.52, 10.27], [4.229, 4.19, 10.263], [4.229, 8.325, 10.264], [4.004, 0.005, 10.449], [0.117, 4.477, 10.598], [0.117, 8.039, 10.599], [2.586, 6.255, 11.948], [1.711, 10.818, 12.034], [1.71, 1.693, 12.036], [5.998, 6.256, 12.06], [6.024, 3.057, 12.221], [6.024, 9.454, 12.22], [6.057, 12.516, 12.294], [0.046, 6.256, 12.976], [4.263, 1.578, 13.029], [4.263, 10.933, 13.03], [0.1, 12.517, 13.083], [4.348, 4.703, 13.054], [4.348, 7.808, 13.053], [0.011, 3.043, 13.128], [0.011, 9.469, 13.128], [2.452, 3.174, 13.884], [2.452, 9.336, 13.884], [2.457, 12.517, 13.964], [6.663, 4.726, 13.986], [6.664, 7.785, 13.986], [6.638, 1.575, 14.074], [6.638, 10.935, 14.075], [2.4, 6.255, 14.137], [0.668, 4.671, 14.933], [0.668, 7.84, 14.933], [4.827, 12.517, 14.984], [4.832, 9.37, 15.014], [4.832, 3.141, 15.014], [0.694, 1.558, 15.036], [0.694, 10.952, 15.036], [4.861, 6.256, 15.018], [3.064, 1.561, 16.009], [3.064, 10.949, 16.01], [3.055, 4.695, 16.021], [3.056, 7.816, 16.02], [7.244, 6.255, 16.015], [7.241, 12.517, 16.042], [7.234, 3.126, 16.042], [7.234, 9.385, 16.044], [1.276, 9.38, 17.0], [5.445, 10.952, 17.015], [1.281, 12.517, 17.016], [5.445, 1.559, 17.014], [1.276, 3.13, 17.001], [5.448, 4.689, 17.014], [1.263, 6.255, 17.005], [5.448, 7.822, 17.014], [3.647, 9.39, 18.005], [7.825, 10.948, 18.009], [3.648, 12.517, 17.997], [7.825, 1.562, 18.008], [3.646, 3.121, 18.006], [7.822, 4.69, 18.002], [3.645, 6.255, 18.0], [7.822, 7.82, 18.002], [6.031, 9.384, 19.013], [1.861, 10.951, 19.009], [6.031, 12.517, 19.011], [1.861, 1.56, 19.01], [6.031, 3.126, 19.009], [1.856, 4.689, 19.011], [6.031, 6.255, 19.005], [1.856, 7.821, 19.005], [0.069, 9.385, 20.01], [4.244, 10.951, 20.015], [0.068, 12.518, 20.014], [4.244, 1.557, 20.013], [0.067, 3.124, 20.012], [4.241, 4.69, 20.013], [0.067, 6.256, 20.01], [4.242, 7.822, 20.015], [2.441, 9.384, 21.003], [6.617, 10.95, 21.006], [2.444, 12.519, 21.004], [6.615, 1.56, 21.004], [2.443, 3.123, 21.004], [6.614, 4.688, 21.004], [2.439, 6.256, 21.002], [6.616, 7.824, 21.005]]}}, {"contact_face": "(101)", "contact_strains_percent": [4.0, -1.1], "area_angstrom2": 69.7, "formula": "In32P37Si48W25", "electron_barrier_eV": 0.39, "hole_barrier_eV": 0.95, "interface_energy_J_per_m2": 1.47, "rough_electron_barriers_at_the_semiconductors_upper_and_lower_faces_from_the_field_in_its_middle_eV": [0.51, 0.27], "k_mesh": [4, 4, 1], "largest_force_eV_per_angstrom": 0.097, "relaxation_settled": true, "thickest_mixed_layer_angstrom": 0.0, "contact_atoms": 73, "contact_atoms_over_3.6_angstrom_from_the_semiconductors": 49, "structure_from_the_learned_potential": {"lattice_angstrom": [[-8.349, 0.0, 0.0], [-4.174, -8.349, 0.0], [0.057, -0.534, 39.684]], "species": ["Si", "Si", "Si", "Si", "Si", "Si", "Si", "Si", "Si", "Si", "W", "W", "W", "W", "W", "Si", "Si", "Si", "P", "P", "P", "P", "P", "In", "In", "In", "In", "P", "P", "P", "P", "In", "In", "In", "In", "P", "P", "P", "P", "In", "In", "In", "In", "P", "P", "P", "P", "In", "In", "In", "In", "P", "P", "P", "P", "In", "In", "In", "In", "P", "P", "P", "P", "In", "In", "In", "In", "P", "P", "P", "P", "In", "In", "In", "In", "P", "P", "P", "P", "In", "In", "In", "In", "P", "P", "P", "P", "Si", "Si", "Si", "Si", "Si", "W", "W", "W", "W", "W", "Si", "Si", "Si", "Si", "Si", "Si", "Si", "Si", "Si", "Si", "W", "W", "W", "W", "W", "Si", "Si", "Si", "Si", "Si", "Si", "Si", "Si", "Si", "Si", "W", "W", "W", "W", "W", "Si", "Si", "Si", "Si", "Si", "Si", "Si", "Si", "Si", "Si", "W", "W", "W", "W", "W"], "cartesian_positions_angstrom": [[-3.904, -4.493, -15.88], [-3.913, -7.795, -15.854], [-3.927, -1.123, -15.837], [-8.116, -2.756, -15.79], [-8.134, -6.172, -15.771], [-6.379, -4.468, -15.071], [-2.122, -2.837, -14.873], [-6.302, -7.695, -14.797], [-6.326, -1.193, -14.79], [-10.476, -6.113, -14.78], [-4.494, -6.069, -14.02], [-4.468, -2.83, -13.972], [-8.732, -1.082, -13.965], [-8.777, -7.888, -13.814], [-8.686, -4.449, -13.777], [-2.72, -1.087, -13.199], [-11.253, -7.845, -13.0], [-2.812, -4.437, -12.913], [-6.143, -4.391, -12.896], [-8.343, -6.25, -12.035], [-8.532, -2.558, -12.035], [-4.511, -1.447, -11.918], [-3.81, -6.178, -11.651], [-6.229, -6.219, -10.502], [-6.538, -2.134, -10.391], [-2.171, -2.107, -10.387], [-10.073, -6.28, -10.163], [-6.243, -8.323, -8.946], [-6.263, -4.198, -8.887], [-6.278, -0.071, -8.831], [-2.091, -4.146, -8.802], [-0.03, 0.026, -7.393], [-4.142, -0.039, -7.409], [-8.331, -4.15, -7.353], [-4.198, -4.185, -7.377], [-4.182, -6.261, -5.902], [-8.348, -6.281, -5.933], [-8.345, -2.058, -5.905], [-4.167, -2.1, -5.908], [-6.262, -2.087, -4.428], [-2.087, -2.087, -4.428], [-6.262, -6.262, -4.428], [-10.436, -6.262, -4.428], [-10.436, -8.349, -2.952], [-6.262, -8.349, -2.952], [-6.262, -4.174, -2.952], [-2.087, -4.174, -2.952], [-4.174, -4.174, -1.476], [-8.349, -4.174, -1.476], [0.0, 0.0, -1.476], [-4.174, 0.0, -1.476], [-4.174, -2.087, 0.0], [-8.349, -2.087, 0.0], [-4.174, -6.262, 0.0], [-8.349, -6.262, 0.0], [-10.436, -6.262, 1.476], [-6.262, -6.262, 1.476], [-6.262, -2.087, 1.476], [-2.087, -2.087, 1.476], [-2.087, -4.174, 2.952], [-6.262, -4.174, 2.952], [-10.436, -8.349, 2.952], [-6.262, -8.349, 2.952], [-4.174, 0.0, 4.428], [0.0, 0.0, 4.428], [-4.174, -4.174, 4.428], [-8.349, -4.174, 4.428], [-8.346, -6.288, 5.95], [-4.174, -6.275, 5.868], [-4.171, -2.062, 5.949], [-8.348, -2.076, 5.868], [-2.031, -2.015, 7.389], [-6.314, -2.01, 7.384], [-10.49, -6.337, 7.384], [-6.207, -6.332, 7.388], [-6.288, -4.173, 8.731], [-2.113, -4.177, 8.73], [-6.472, -0.0, 8.986], [-6.084, -8.348, 8.991], [-8.375, -8.349, 10.09], [-8.384, -4.468, 10.156], [-4.208, -3.884, 10.155], [-0.045, -0.001, 11.004], [-4.166, -1.866, 11.761], [-8.343, -6.482, 11.761], [-8.291, -2.673, 11.832], [-4.115, -5.679, 11.832], [-6.637, -6.674, 13.136], [-2.464, -1.675, 13.14], [-6.636, -3.298, 13.155], [-10.813, -5.05, 13.159], [-6.706, -0.0, 13.276], [-9.18, -3.296, 14.1], [-5.006, -5.049, 14.101], [-9.174, -6.676, 14.109], [-5.0, -1.67, 14.111], [-5.006, -8.347, 14.118], [-7.399, -4.997, 14.964], [-3.224, -3.347, 14.966], [-7.404, -8.346, 14.967], [-7.387, -1.68, 15.025], [-11.561, -6.664, 15.026], [-5.609, -6.691, 15.979], [-1.434, -1.649, 15.98], [-5.596, -3.335, 15.998], [-9.77, -5.005, 15.999], [-9.778, -8.345, 16.013], [-8.008, -3.337, 17.002], [-3.833, -5.006, 17.002], [-8.008, -6.677, 17.003], [-12.18, -8.346, 17.018], [-3.833, -1.664, 17.003], [-2.059, -3.33, 17.954], [-6.234, -5.009, 17.954], [-10.406, -6.673, 17.971], [-6.233, -8.345, 17.959], [-6.232, -1.668, 17.97], [-4.423, -3.332, 18.931], [-8.599, -5.004, 18.935], [-4.425, -6.673, 18.933], [-8.598, -8.342, 18.934], [-8.601, -1.667, 18.935], [-6.824, -3.336, 19.929], [-2.648, -5.002, 19.928], [-6.827, -6.675, 19.924], [-10.997, -8.345, 19.933], [-2.652, -1.663, 19.923], [-9.222, -3.328, 20.913], [-5.048, -5.004, 20.895], [-9.221, -6.679, 20.916], [-5.05, -8.348, 20.9], [-5.048, -1.657, 20.907], [-3.236, -3.326, 21.874], [-7.424, -5.002, 21.877], [-11.586, -6.678, 21.87], [-7.419, -8.339, 21.887], [-7.418, -1.665, 21.886], [-5.645, -3.332, 22.846], [-9.801, -5.007, 22.863], [-5.663, -6.677, 22.827], [-9.812, -8.351, 22.874], [-1.479, -1.648, 22.842]]}, "structure_relaxed_in_r2scan": {"lattice_angstrom": [[-8.349, 0.0, 0.0], [-4.174, -8.349, 0.0], [0.046, -0.537, 39.723]], "species": ["Si", "Si", "Si", "Si", "Si", "Si", "Si", "Si", "Si", "Si", "W", "W", "W", "W", "W", "Si", "Si", "Si", "P", "P", "P", "P", "P", "In", "In", "In", "In", "P", "P", "P", "P", "In", "In", "In", "In", "P", "P", "P", "P", "In", "In", "In", "In", "P", "P", "P", "P", "In", "In", "In", "In", "P", "P", "P", "P", "In", "In", "In", "In", "P", "P", "P", "P", "In", "In", "In", "In", "P", "P", "P", "P", "In", "In", "In", "In", "P", "P", "P", "P", "In", "In", "In", "In", "P", "P", "P", "P", "Si", "Si", "Si", "Si", "Si", "W", "W", "W", "W", "W", "Si", "Si", "Si", "Si", "Si", "Si", "Si", "Si", "Si", "Si", "W", "W", "W", "W", "W", "Si", "Si", "Si", "Si", "Si", "Si", "Si", "Si", "Si", "Si", "W", "W", "W", "W", "W", "Si", "Si", "Si", "Si", "Si", "Si", "Si", "Si", "Si", "Si", "W", "W", "W", "W", "W"], "cartesian_positions_angstrom": [[-3.9, -4.492, -15.888], [-3.919, -7.777, -15.856], [-3.92, -1.137, -15.851], [-8.104, -2.776, -15.794], [-8.115, -6.162, -15.789], [-6.373, -4.461, -15.075], [-2.134, -2.84, -14.877], [-6.3, -7.712, -14.802], [-6.327, -1.154, -14.836], [-10.475, -6.113, -14.807], [-4.508, -6.066, -14.034], [-4.493, -2.799, -13.981], [-8.727, -1.124, -13.971], [-8.757, -7.876, -13.819], [-8.706, -4.462, -13.811], [-2.703, -1.077, -13.178], [-11.256, -7.84, -13.025], [-2.835, -4.436, -12.942], [-6.162, -4.405, -12.895], [-8.331, -6.232, -12.033], [-8.514, -2.567, -12.022], [-4.521, -1.422, -11.931], [-3.811, -6.176, -11.65], [-6.214, -6.21, -10.498], [-6.519, -2.16, -10.377], [-2.14, -2.095, -10.389], [-10.077, -6.279, -10.165], [-6.252, -8.317, -8.95], [-6.266, -4.205, -8.866], [-6.287, -0.074, -8.842], [-2.094, -4.144, -8.809], [-0.033, 0.028, -7.391], [-4.155, -0.045, -7.412], [-8.339, -4.15, -7.348], [-4.195, -4.188, -7.368], [-4.182, -6.263, -5.893], [-8.351, -6.284, -5.929], [-8.348, -2.058, -5.899], [-4.168, -2.098, -5.901], [-6.262, -2.087, -4.428], [-2.087, -2.087, -4.428], [-6.262, -6.262, -4.428], [-10.436, -6.262, -4.428], [-10.436, -8.349, -2.952], [-6.262, -8.349, -2.952], [-6.262, -4.174, -2.952], [-2.087, -4.174, -2.952], [-4.174, -4.174, -1.476], [-8.349, -4.174, -1.476], [0.0, 0.0, -1.476], [-4.174, 0.0, -1.476], [-4.174, -2.087, 0.0], [-8.349, -2.087, 0.0], [-4.174, -6.262, 0.0], [-8.349, -6.262, 0.0], [-10.436, -6.262, 1.476], [-6.262, -6.262, 1.476], [-6.262, -2.087, 1.476], [-2.087, -2.087, 1.476], [-2.087, -4.174, 2.952], [-6.262, -4.174, 2.952], [-10.436, -8.349, 2.952], [-6.262, -8.349, 2.952], [-4.174, 0.0, 4.428], [0.0, 0.0, 4.428], [-4.174, -4.174, 4.428], [-8.349, -4.174, 4.428], [-8.345, -6.288, 5.946], [-4.167, -6.276, 5.857], [-4.172, -2.062, 5.945], [-8.343, -2.073, 5.857], [-2.022, -2.02, 7.376], [-6.316, -2.023, 7.379], [-10.489, -6.328, 7.38], [-6.194, -6.328, 7.376], [-6.26, -4.177, 8.725], [-2.085, -4.172, 8.724], [-6.444, -0.001, 8.984], [-6.062, -8.349, 8.978], [-8.337, -8.348, 10.075], [-8.35, -4.495, 10.133], [-4.173, -3.853, 10.133], [0.009, -0.003, 10.932], [-4.129, -1.857, 11.752], [-8.31, -6.49, 11.748], [-8.274, -2.71, 11.809], [-4.095, -5.634, 11.814], [-6.64, -6.674, 13.148], [-2.46, -1.67, 13.145], [-6.645, -3.302, 13.145], [-10.814, -5.039, 13.143], [-6.7, 0.005, 13.332], [-9.175, -3.299, 14.114], [-5.002, -5.046, 14.115], [-9.16, -6.664, 14.123], [-4.987, -1.676, 14.122], [-4.985, -8.346, 14.141], [-7.402, -4.99, 14.967], [-3.23, -3.348, 14.962], [-7.4, -8.344, 14.978], [-7.393, -1.711, 15.028], [-11.567, -6.627, 15.028], [-5.628, -6.684, 15.989], [-1.454, -1.661, 15.987], [-5.611, -3.344, 16.006], [-9.785, -5.0, 16.013], [-9.787, -8.345, 16.02], [-8.024, -3.338, 17.028], [-3.849, -5.004, 17.025], [-8.023, -6.672, 17.021], [-12.197, -8.346, 17.024], [-3.847, -1.667, 17.021], [-2.076, -3.337, 17.971], [-6.25, -5.008, 17.971], [-10.425, -6.674, 17.975], [-6.248, -8.347, 17.98], [-6.248, -1.67, 17.978], [-4.442, -3.332, 18.945], [-8.617, -5.006, 18.951], [-4.444, -6.674, 18.941], [-8.615, -8.343, 18.942], [-8.618, -1.666, 18.942], [-6.84, -3.335, 19.952], [-2.664, -5.003, 19.953], [-6.842, -6.676, 19.941], [-11.01, -8.346, 19.95], [-2.663, -1.662, 19.947], [-9.234, -3.331, 20.94], [-5.062, -5.005, 20.911], [-9.237, -6.684, 20.931], [-5.061, -8.353, 20.924], [-5.059, -1.653, 20.93], [-3.252, -3.334, 21.892], [-7.444, -5.005, 21.887], [-11.603, -6.677, 21.891], [-7.431, -8.34, 21.913], [-7.435, -1.66, 21.907], [-5.658, -3.339, 22.863], [-9.816, -5.012, 22.888], [-5.678, -6.674, 22.84], [-9.818, -8.34, 22.898], [-1.483, -1.654, 22.877]]}}, {"contact_face": "(001)", "contact_strains_percent": [2.8, 2.8], "area_angstrom2": 87.1, "formula": "In41P45Si59W32", "electron_barrier_eV": 0.46, "hole_barrier_eV": 0.88, "interface_energy_J_per_m2": 1.89, "rough_electron_barriers_at_the_semiconductors_upper_and_lower_faces_from_the_field_in_its_middle_eV": [0.58, 0.33], "k_mesh": [4, 4, 1], "largest_force_eV_per_angstrom": 0.109, "relaxation_settled": true, "thickest_mixed_layer_angstrom": 0.5, "contact_atoms": 91, "contact_atoms_over_3.6_angstrom_from_the_semiconductors": 59, "structure_from_the_learned_potential": {"lattice_angstrom": [[4.174, 8.349, 0.0], [-8.349, 4.174, 0.0], [-1.433, 5.301, 40.512]], "species": ["Si", "Si", "Si", "Si", "Si", "Si", "Si", "Si", "W", "W", "W", "W", "W", "W", "W", "W", "Si", "Si", "Si", "Si", "P", "P", "P", "P", "In", "P", "In", "In", "In", "In", "In", "P", "P", "P", "P", "P", "In", "In", "In", "In", "In", "P", "P", "P", "P", "P", "In", "In", "In", "In", "In", "P", "P", "P", "P", "P", "In", "In", "In", "In", "In", "P", "P", "P", "P", "P", "In", "In", "In", "In", "In", "P", "P", "P", "P", "P", "In", "In", "In", "In", "In", "P", "P", "P", "P", "P", "In", "In", "In", "In", "In", "P", "P", "P", "P", "P", "In", "In", "In", "In", "In", "P", "P", "P", "P", "Si", "Si", "Si", "Si", "Si", "P", "Si", "Si", "W", "W", "W", "W", "W", "W", "W", "W", "Si", "Si", "Si", "Si", "Si", "Si", "Si", "Si", "Si", "Si", "Si", "Si", "Si", "Si", "Si", "Si", "W", "W", "W", "W", "W", "W", "W", "W", "Si", "Si", "Si", "Si", "Si", "Si", "Si", "Si", "Si", "Si", "Si", "Si", "Si", "Si", "Si", "Si", "W", "W", "W", "W", "W", "W", "W", "W", "Si", "Si", "Si", "Si", "Si", "Si", "Si", "Si"], "cartesian_positions_angstrom": [[-7.966, 4.114, -15.624], [-1.719, 6.203, -15.604], [1.4, 7.29, -15.582], [-4.794, 5.11, -15.578], [-2.808, 9.3, -15.577], [-3.791, 2.02, -15.495], [-0.573, 3.09, -15.467], [-5.888, 8.28, -15.46], [-6.833, 6.101, -14.384], [-4.854, 10.425, -14.365], [-1.677, 0.971, -14.341], [0.348, 5.271, -14.327], [-2.718, 4.164, -14.324], [-5.922, 3.01, -14.329], [-3.745, 7.198, -14.3], [-0.753, 8.276, -14.277], [-7.951, 4.123, -13.107], [1.325, 7.531, -13.073], [-4.759, 4.802, -13.06], [-3.011, 9.324, -13.026], [-1.72, 6.16, -13.014], [-2.652, 2.393, -12.578], [-0.639, 10.046, -12.526], [2.081, 5.548, -12.486], [0.015, 3.235, -12.433], [-5.372, 6.784, -12.408], [-2.361, 10.233, -10.544], [-1.399, 6.281, -10.369], [-1.637, 2.219, -10.204], [-6.668, 6.352, -10.14], [1.427, 6.214, -10.08], [-6.294, 4.052, -9.057], [2.144, 8.394, -8.92], [-2.082, 8.304, -8.905], [-2.085, 4.291, -8.841], [-6.263, 8.364, -8.662], [0.014, 8.433, -7.421], [-4.232, 4.164, -7.472], [-4.106, 8.303, -7.343], [0.039, -0.057, -7.421], [-0.05, 4.188, -7.256], [-4.178, 2.128, -5.92], [-4.182, 6.206, -5.912], [-4.16, 10.416, -5.907], [-0.001, 2.031, -5.909], [0.002, 6.337, -5.904], [2.087, 6.262, -4.428], [-2.087, 2.087, -4.428], [-2.087, 6.262, -4.428], [-2.087, 10.436, -4.428], [-6.262, 6.262, -4.428], [2.087, 8.349, -2.952], [-2.087, 4.174, -2.952], [-2.087, 8.349, -2.952], [-6.262, 4.174, -2.952], [2.087, 4.174, -2.952], [-4.174, 8.349, -1.476], [0.0, 0.0, -1.476], [0.0, 4.174, -1.476], [0.0, 8.349, -1.476], [-4.174, 4.174, -1.476], [-4.174, 10.436, 0.0], [0.0, 2.087, 0.0], [0.0, 6.262, 0.0], [-4.174, 2.087, 0.0], [-4.174, 6.262, 0.0], [-2.087, 6.262, 1.476], [-2.087, 10.436, 1.476], [-6.262, 6.262, 1.476], [2.087, 6.262, 1.476], [-2.087, 2.087, 1.476], [-2.087, 8.349, 2.952], [-6.262, 4.174, 2.952], [2.087, 4.174, 2.952], [2.087, 8.349, 2.952], [-2.087, 4.174, 2.952], [0.0, 4.174, 4.428], [0.0, 8.349, 4.428], [-4.174, 4.174, 4.428], [-4.174, 8.349, 4.428], [0.0, 0.0, 4.428], [0.005, 6.272, 5.902], [-4.122, 2.078, 5.91], [-4.224, 6.27, 5.909], [-4.172, 10.424, 5.912], [-0.014, 2.086, 5.886], [-6.322, 6.362, 7.401], [2.084, 6.271, 7.402], [-2.044, 1.982, 7.428], [-2.119, 6.306, 7.342], [-2.043, 10.395, 7.354], [-6.386, 4.201, 8.73], [-1.973, 4.164, 8.734], [-2.06, 8.34, 8.899], [2.048, 4.235, 8.969], [2.105, 8.284, 8.996], [-4.182, 4.208, 9.912], [-4.104, 11.845, 10.358], [-4.157, 8.859, 10.395], [-0.069, 4.811, 10.368], [-0.01, 7.86, 10.475], [-0.188, 10.402, 11.3], [-4.01, 6.36, 11.318], [-7.544, 4.657, 12.7], [-0.84, 3.698, 12.7], [-2.967, 2.785, 12.903], [-5.411, 5.591, 12.915], [-0.055, 7.339, 13.321], [1.302, 4.206, 13.354], [2.826, 8.339, 13.35], [-4.123, 9.375, 13.374], [-1.143, 10.463, 13.38], [-3.027, 6.249, 13.382], [-0.006, 2.1, 14.581], [2.105, 6.263, 14.616], [-3.16, 11.424, 14.631], [-1.029, 5.28, 14.629], [-2.121, 8.379, 14.649], [-4.183, 4.193, 14.642], [-5.15, 7.377, 14.688], [0.972, 9.373, 14.691], [-2.083, 3.137, 15.794], [-6.275, 5.238, 15.796], [3.124, 8.376, 15.87], [1.044, 4.172, 15.873], [-0.008, 7.303, 15.897], [-1.073, 10.459, 15.916], [-3.109, 6.272, 15.916], [-4.172, 9.427, 15.933], [-1.052, 5.216, 17.19], [-0.006, 2.102, 17.166], [-5.23, 7.302, 17.207], [-4.179, 4.191, 17.193], [1.045, 9.426, 17.208], [2.08, 6.278, 17.189], [-3.13, 11.516, 17.192], [-2.088, 8.364, 17.206], [-3.133, 6.279, 18.492], [-2.089, 3.146, 18.467], [1.037, 4.188, 18.471], [-6.273, 5.238, 18.466], [-1.052, 10.454, 18.492], [-0.001, 7.32, 18.485], [3.126, 8.367, 18.472], [-4.182, 9.41, 18.499], [-1.045, 5.237, 19.747], [-0.006, 2.103, 19.743], [-5.22, 7.324, 19.761], [-4.18, 4.194, 19.751], [1.039, 9.409, 19.762], [2.086, 6.278, 19.753], [-3.137, 11.496, 19.752], [-2.09, 8.368, 19.768], [-3.132, 6.281, 21.084], [-2.095, 3.15, 21.066], [1.037, 4.188, 21.071], [-6.271, 5.236, 21.07], [-1.049, 10.457, 21.085], [-0.002, 7.32, 21.077], [3.126, 8.364, 21.076], [-4.175, 9.41, 21.086], [-5.226, 7.319, 22.365], [-4.19, 4.203, 22.346], [-1.048, 5.231, 22.325], [-0.012, 2.1, 22.342], [-3.138, 11.505, 22.333], [-2.084, 8.371, 22.363], [1.039, 9.412, 22.362], [2.09, 6.27, 22.343], [-3.138, 6.313, 23.636], [-2.116, 3.138, 23.617], [1.051, 4.173, 23.624], [-6.277, 5.254, 23.643], [-1.039, 10.451, 23.646], [0.013, 7.338, 23.621], [3.104, 8.365, 23.644], [-4.158, 9.391, 23.645]]}, "structure_relaxed_in_r2scan": {"lattice_angstrom": [[4.174, 8.349, 0.0], [-8.349, 4.174, 0.0], [-1.449, 5.286, 40.522]], "species": ["Si", "Si", "Si", "Si", "Si", "Si", "Si", "Si", "W", "W", "W", "W", "W", "W", "W", "W", "Si", "Si", "Si", "Si", "P", "P", "P", "P", "In", "P", "In", "In", "In", "In", "In", "P", "P", "P", "P", "P", "In", "In", "In", "In", "In", "P", "P", "P", "P", "P", "In", "In", "In", "In", "In", "P", "P", "P", "P", "P", "In", "In", "In", "In", "In", "P", "P", "P", "P", "P", "In", "In", "In", "In", "In", "P", "P", "P", "P", "P", "In", "In", "In", "In", "In", "P", "P", "P", "P", "P", "In", "In", "In", "In", "In", "P", "P", "P", "P", "P", "In", "In", "In", "In", "In", "P", "P", "P", "P", "Si", "Si", "Si", "Si", "Si", "P", "Si", "Si", "W", "W", "W", "W", "W", "W", "W", "W", "Si", "Si", "Si", "Si", "Si", "Si", "Si", "Si", "Si", "Si", "Si", "Si", "Si", "Si", "Si", "Si", "W", "W", "W", "W", "W", "W", "W", "W", "Si", "Si", "Si", "Si", "Si", "Si", "Si", "Si", "Si", "Si", "Si", "Si", "Si", "Si", "Si", "Si", "W", "W", "W", "W", "W", "W", "W", "W", "Si", "Si", "Si", "Si", "Si", "Si", "Si", "Si"], "cartesian_positions_angstrom": [[-7.947, 4.129, -15.615], [-1.706, 6.189, -15.625], [1.408, 7.292, -15.599], [-4.781, 5.123, -15.601], [-2.811, 9.306, -15.59], [-3.777, 2.016, -15.515], [-0.53, 3.098, -15.51], [-5.868, 8.292, -15.523], [-6.791, 6.138, -14.412], [-4.857, 10.406, -14.413], [-1.644, 0.972, -14.32], [0.345, 5.262, -14.324], [-2.708, 4.161, -14.318], [-5.927, 3.032, -14.3], [-3.706, 7.221, -14.311], [-0.736, 8.251, -14.271], [-7.927, 4.133, -13.096], [1.371, 7.535, -13.102], [-4.752, 4.825, -13.09], [-3.083, 9.36, -13.005], [-1.72, 6.148, -13.008], [-2.637, 2.398, -12.584], [-0.693, 10.012, -12.526], [2.105, 5.584, -12.49], [0.057, 3.197, -12.413], [-5.32, 6.774, -12.388], [-2.472, 10.263, -10.544], [-1.417, 6.264, -10.376], [-1.649, 2.177, -10.196], [-6.647, 6.326, -10.125], [1.377, 6.226, -10.086], [-6.299, 4.051, -9.03], [2.129, 8.38, -8.902], [-2.097, 8.306, -8.923], [-2.096, 4.263, -8.857], [-6.266, 8.368, -8.688], [-0.011, 8.439, -7.427], [-4.226, 4.161, -7.458], [-4.108, 8.296, -7.353], [0.034, -0.062, -7.403], [-0.054, 4.185, -7.279], [-4.182, 2.125, -5.909], [-4.181, 6.21, -5.91], [-4.163, 10.406, -5.904], [-0.002, 2.038, -5.906], [0.0, 6.333, -5.911], [2.087, 6.262, -4.428], [-2.087, 2.087, -4.428], [-2.087, 6.262, -4.428], [-2.087, 10.436, -4.428], [-6.262, 6.262, -4.428], [2.087, 8.349, -2.952], [-2.087, 4.174, -2.952], [-2.087, 8.349, -2.952], [-6.262, 4.174, -2.952], [2.087, 4.174, -2.952], [-4.174, 8.349, -1.476], [0.0, 0.0, -1.476], [0.0, 4.174, -1.476], [0.0, 8.349, -1.476], [-4.174, 4.174, -1.476], [-4.174, 10.436, 0.0], [0.0, 2.087, 0.0], [0.0, 6.262, 0.0], [-4.174, 2.087, 0.0], [-4.174, 6.262, 0.0], [-2.087, 6.262, 1.476], [-2.087, 10.436, 1.476], [-6.262, 6.262, 1.476], [2.087, 6.262, 1.476], [-2.087, 2.087, 1.476], [-2.087, 8.349, 2.952], [-6.262, 4.174, 2.952], [2.087, 4.174, 2.952], [2.087, 8.349, 2.952], [-2.087, 4.174, 2.952], [0.0, 4.174, 4.428], [0.0, 8.349, 4.428], [-4.174, 4.174, 4.428], [-4.174, 8.349, 4.428], [0.0, 0.0, 4.428], [0.009, 6.272, 5.904], [-4.123, 2.083, 5.912], [-4.216, 6.273, 5.907], [-4.176, 10.428, 5.919], [-0.018, 2.091, 5.882], [-6.324, 6.383, 7.387], [2.08, 6.285, 7.425], [-2.042, 1.99, 7.431], [-2.111, 6.313, 7.345], [-2.041, 10.398, 7.361], [-6.389, 4.227, 8.716], [-1.96, 4.177, 8.759], [-2.069, 8.337, 8.897], [2.09, 4.238, 8.987], [2.088, 8.31, 9.018], [-4.19, 4.242, 9.902], [-4.108, 11.82, 10.327], [-4.117, 8.905, 10.457], [-0.015, 4.731, 10.392], [-0.045, 7.92, 10.512], [-0.251, 10.432, 11.29], [-3.988, 6.373, 11.325], [-7.526, 4.656, 12.669], [-0.871, 3.66, 12.694], [-3.006, 2.754, 12.89], [-5.385, 5.602, 12.922], [-0.107, 7.302, 13.321], [1.284, 4.2, 13.374], [2.871, 8.366, 13.389], [-4.113, 9.404, 13.353], [-1.157, 10.48, 13.39], [-3.016, 6.207, 13.382], [0.003, 2.091, 14.578], [2.125, 6.261, 14.592], [-3.161, 11.434, 14.609], [-1.022, 5.244, 14.608], [-2.136, 8.365, 14.636], [-4.185, 4.181, 14.626], [-5.142, 7.37, 14.66], [0.964, 9.349, 14.652], [-2.083, 3.104, 15.779], [-6.268, 5.252, 15.784], [3.113, 8.373, 15.875], [1.059, 4.153, 15.867], [-0.018, 7.267, 15.877], [-1.082, 10.448, 15.918], [-3.106, 6.259, 15.915], [-4.163, 9.448, 15.911], [-1.052, 5.207, 17.191], [-0.004, 2.097, 17.166], [-5.219, 7.292, 17.203], [-4.178, 4.181, 17.192], [1.038, 9.417, 17.2], [2.081, 6.27, 17.182], [-3.129, 11.506, 17.198], [-2.089, 8.354, 17.201], [-3.133, 6.272, 18.484], [-2.087, 3.137, 18.445], [1.043, 4.186, 18.458], [-6.272, 5.228, 18.451], [-1.049, 10.441, 18.482], [-0.001, 7.313, 18.476], [3.127, 8.355, 18.458], [-4.184, 9.398, 18.488], [-1.042, 5.228, 19.737], [-0.002, 2.097, 19.726], [-5.218, 7.319, 19.748], [-4.182, 4.184, 19.734], [1.036, 9.396, 19.743], [2.086, 6.27, 19.737], [-3.14, 11.486, 19.741], [-2.094, 8.358, 19.751], [-3.129, 6.269, 21.079], [-2.096, 3.142, 21.057], [1.032, 4.181, 21.067], [-6.276, 5.223, 21.062], [-1.05, 10.45, 21.078], [-0.001, 7.311, 21.07], [3.129, 8.355, 21.067], [-4.169, 9.406, 21.076], [-5.227, 7.308, 22.368], [-4.193, 4.196, 22.339], [-1.045, 5.222, 22.318], [-0.005, 2.095, 22.336], [-3.133, 11.498, 22.326], [-2.093, 8.36, 22.359], [1.042, 9.403, 22.346], [2.094, 6.257, 22.34], [-3.134, 6.294, 23.621], [-2.11, 3.14, 23.591], [1.04, 4.169, 23.616], [-6.281, 5.248, 23.625], [-1.039, 10.444, 23.622], [0.009, 7.318, 23.607], [3.11, 8.356, 23.614], [-4.164, 9.371, 23.622]]}}], "notes_on_the_results": {"notes": ["in cells 1, 2 and 3 the two interfaces together are rich in the semiconductor's anions, as the search could choose among a face's endings and add atoms; a real contact with fewer to draw on could have another barrier", "the search could add or remove atoms at the chemical potentials given, as if from a reservoir, and the interface energy includes what that gained; had the two crystals been their only source, with pure elements left over, the same cells would give 1.96 J/m², or less if those elements reacted in turn"]}, "run_times": ["structure search with the learned potential PET-MAD, 5 runs (142 to 209 atoms): 474 to 1,501 s each on 16 vCPUs (AMD EPYC, Intel Xeon).", "r²SCAN relaxation in our DFT code, 3 runs (142 to 209 atoms): 141 to 596 s each on 16 vCPUs (AMD EPYC, Intel Xeon).", "r²SCAN single point in our DFT code (209 atoms): 954 s on 16 vCPUs (AMD EPYC).", "r²SCAN single point in our DFT code, 2 runs (142 to 177 atoms): 197 to 278 s each on 16 vCPUs (AMD EPYC)."]}